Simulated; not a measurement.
{"formula": "V3ZnN", "space_group": "Cmcm", "property": "orbital make-up of the electronic states", "method": {"name": "r²SCAN, with Löwdin's projections of the states", "program": "our DFT code", "known_error": "In our tests on 61 crystals, our DFT code and VASP agreed within 0.05 eV on a centre and 1 point on a share nine times in ten, but another choice of orbitals often changes a share by 10 to 60% of itself, and typically moves a centre by 0.1 eV, or by 0.3 for an early metal's d and 0.7 for a metal's p."}, "notes": ["Our DFT code projects the states on free atoms' orbitals, made orthogonal by Löwdin's method, and our own script averages over energy, so counts and shares are approximate.", "A shell's centre is the mean energy of the middle 80% of its filled states, over all its element's atoms, and its marks are the means around their 10% and 90% points. Its count includes its share of the bonds, so a formally empty shell has one too.", "What a shell has below the lowest energy that is counted, as in the 2s bands of N, O and F, is left out, so its count can be short.", "In our tests against measurement (in arXiv:1505.05245 and arXiv:2007.11150), r²SCAN put the d states of Zn and Cd 1.6 to 3.2 eV too high.", "Energies are from the Fermi level, and states are counted down to −12 eV, or −17 for Zn 3d. A shell may have gaps between its marks, so its centre is a mean and needn't be a level. Weight in a distant band can pull a mark far out, and the centre too.", "Densities of states are of both spins, and are converged to about 5%, except beside narrow peaks and in dips. Those at the Fermi level are averaged over about 0.1 eV, so beside a steep edge they take in its tail.", "The rest of the states lies in shells that aren't named, such as most elements' outer s, or in no orbital, as between the atoms. Most metals' empty p shells aren't projected on, so their neighbours' counts and shares take in part of that weight."], "caution": "The crystal's structure or ground state is in some doubt; see the notes after the results.", "structure": {"cell": {"a": 2.89, "b": 10.073, "c": 8.073}, "sites": [["V", "4c", 0, 0.0335, 0.25], ["V", "8f", 0, 0.3709, 0.026], ["Zn", "4c", 0, 0.7524, 0.25], ["N", "4a", 0, 0, 0]], "relaxed_in": "r²SCAN", "starting_structure": "a calculated one from the Alexandria database"}, "values": {"filled_shells": {"V 3d": {"electrons_per_atom": 3.9, "centre_eV": -2.01, "lower_mark_eV": -6.1, "upper_mark_eV": -0.4}, "Zn 3d": {"electrons_per_atom": 9.9, "centre_eV": -7.42, "lower_mark_eV": -7.7, "upper_mark_eV": -7.1}, "N 2p": {"electrons_per_atom": 4.1, "centre_eV": -6.27, "lower_mark_eV": -7.5, "upper_mark_eV": -4.7}}, "states_at_the_fermi_level_per_eV_per_atom": 0.4, "mean_states_per_eV_per_atom_in_ranges_from_the_fermi_level": {"−1.5 to 0 eV": 0.76, "−0.3 to 0 eV": 0.56, "0 to 0.3 eV": 0.41, "0 to 1.5 eV": 0.96}, "shares_at_the_fermi_level_percent": {"V 3d": 93, "N 2p": 1, "Zn 3d": 1, "the rest": 4}, "states_at_the_fermi_level_per_eV_per_atom_of_its_element": {"V 3d": 0.62, "Zn 3d": 0.013, "N 2p": 0.028}}, "ground_state": {"method": "r²SCAN", "program": "our DFT code", "energy_above_hull_meV_per_atom": 73, "magnetic_order": "antiferromagnetic"}, "notes_on_the_results": {"notes": ["Within 1.5 eV of the Fermi level the density of states, per eV and atom and averaged over about 0.1 eV, is highest (1.41) at +1.25 eV. Within 1.5 eV of the Fermi level it is lowest (0.33) at +0.10 eV.", "The remaining notes are on the crystal's structure and ground state.", "DFT often gives a metal weak moments that the real one lacks, so this one's may not be real."]}, "run_times": {"this_property": ["Our DFT code, r²SCAN single point with density of states (10 atoms, 845 k-points, 4,608-point k-mesh for the density of states, spin-polarised): 2.6 min on 16 vCPUs (AMD EPYC)."]}}